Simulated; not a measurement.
{"material": "amorphous Si₆₂Al₃₈ oxynitride with 50% N", "nominal_atomic_percent": {"Al": 15.52, "N": 29.58, "O": 29.58, "Si": 25.33}, "how_its_cells_were_made": "The learned potential PET-MAD-S 1.6 cooled 6 melts of about 99 atoms (starting temperature 3700 to 4200 K) at 81 to 93 K/ps, with its pressure corrected to DFT's, to 45% of their starting temperature, and then to 300 K in a few ps. VASP, in r²SCAN+rVV10 without spin, then relaxed each glass's atoms and volume at 0 K. Springs kept the hot anions from pairing. So fast a quench leaves more disorder than a real glass has, and the composition may really crystallise or unmix.", "cells": 6, "density": {"method": "The volume that VASP's r²SCAN+rVV10 gave after the learned potential's quench.", "known_error": "It was 4% from the measured density (root mean square) in 45 oxide glasses and dense films.", "g_per_cm3": 2.93}, "thermal_conductivity": {"method": "Calculated by the harmonic theory of Allen and Feldman, in r²SCAN+rVV10 without spin, by our plane-wave PAW DFT code. That relaxed each cell's atoms again at its volume, to 0.003 eV/Å, and found its force constants by perturbation theory, at 500 eV and Γ. They were interpolated to 4×4×4 wavevectors, with the long-ranged forces of the Born charges. A mode's diffusivity sums its couplings to the others by the heat flux, and we gave that sum's delta function a Gaussian's standard deviation of 1.6 to 1.7 meV, which is four spacings of the lower half of the modes. The modes have Bose–Einstein statistics, and the structure is frozen at every temperature. Anharmonicity, the long free paths of sound waves, any electrons' heat and a film's interfaces are left out.", "known_error": "It usually reads low, and it failed its check on films. For about 55 bulk oxide glasses at room temperature, it gave a median 0.8 of the measured value, and 0.65 to 1.1 for eight in ten. About a quarter of those were measured as diffusivities, which we multiplied by our own heat capacities. For 19 oxide and nitride films the median was 0.8 too, but that range was 0.5 to 1.6, and it predicted the changes between one laboratory's films no better than assuming none. In–Zn and In–Ga–Zn oxides read 0.45 to 0.75, and no oxide of Hf or Zr could be checked. Other temperatures are nearly unchecked, and the cold values can be much lower still, as Si₃N₄'s was at 100 K.", "numerical_tests": "In tests on three to fourteen oxide cells each, other k-points, a higher cutoff or HSE06 moved the value at 300 K by under 2%. Twice the atoms moved Al₂O₃'s by 2%, and SiO₂'s by −1 ± 8%. VASP's force constants, with our own sum, agreed within 3% in two cells.", "cautions": ["Some of these results are doubtful; see the notes after them."], "at_300_k_w_per_m_k": 1.29, "its_standard_error_over_the_cells": 0.03, "by_cell_at_300_k_w_per_m_k": {"1": 1.28, "2": 1.38, "3": 1.23, "4": 1.19, "5": 1.3, "6": 1.36}, "thermal_diffusivity_at_300_k_mm2_per_s": 0.603, "by_temperature_w_per_m_k": {"100 K": 0.494, "150 K": 0.784, "200 K": 1.0, "250 K": 1.17, "300 K": 1.29, "400 K": 1.45, "500 K": 1.55, "600 K": 1.61}, "notes_on_the_results": {"cautions": ["In cells 1, 2, 5 and 6, halving or doubling the Gaussian changes the value at 100 K by 11 to 13%."]}}, "minimum_thermal_conductivity": {"method": "Cahill and Pohl's formula, for comparison, with the speeds of sound from Voigt's averages of VASP's r²SCAN+rVV10 elastic constants. For those a learned potential proposed how the ions follow a strain.", "known_error": "For about 75 oxides and nitrides, the value at 300 K was a median 1.0 times the measured one, and 0.7 to 1.6 for eight in ten. Such cells' Young's moduli average about a fifth under the measured ones, so the speeds are probably a tenth low.", "longitudinal_and_transverse_speeds_km_per_s": [8.65, 4.95], "at_300_k_w_per_m_k": 1.5, "at_high_temperature_w_per_m_k": 2.0}, "thermodynamics": {"method": "Our harmonic sums over the same r²SCAN+rVV10 modes of our DFT code, at constant volume.", "known_error": "They weren't checked against measurements. They leave out anharmonicity, expansion, the glass transition and the configurational entropy.", "heat_capacity_j_per_g_k": {"100 K": 0.201, "150 K": 0.361, "200 K": 0.504, "250 K": 0.627, "300 K": 0.729, "400 K": 0.88, "500 K": 0.978, "600 K": 1.04}, "vibrational_entropy_at_300_k_j_per_k_and_mole_of_atoms": 11.8, "zero_point_energy_mev_per_atom": 103.0}, "vibrations": {"method": "Our sums over the same harmonic r²SCAN+rVV10 modes and Allen–Feldman diffusivities of our DFT code, with the cells pooled. A participation ratio is 1 where all atoms share a mode's energy equally.", "known_error": "They weren't checked against measurements. In four cells of various glasses, VASP's wavenumbers agreed within about 5 cm⁻¹ (root mean square). So small a cell describes the lowest band poorly, and overstates a localised mode's participation ratio.", "columns": ["per cent of the modes", "their mean diffusivity in mm²/s", "per cent of the conductivity at 300 K", "their mean participation ratio at Γ", "per cent of the infrared intensity at Γ, by the Born charges of every cell"], "by_wavenumber_per_cm": {"0 to 100": [1.8, 1.638, 8.2, 0.27, 0.2], "100 to 200": [9.1, 0.851, 20.9, 0.45, 1.2], "200 to 300": [13.4, 0.711, 23.7, 0.46, 2.5], "300 to 400": [13.8, 0.633, 19.6, 0.49, 4.8], "400 to 500": [11.6, 0.516, 11.7, 0.47, 7.8], "500 to 600": [8.8, 0.455, 6.5, 0.42, 7.5], "600 to 700": [8.9, 0.35, 4.2, 0.36, 9.2], "700 to 800": [8.6, 0.232, 2.1, 0.28, 15.7], "800 to 900": [7.1, 0.208, 1.2, 0.21, 16.6], "900 to 1000": [6.8, 0.212, 0.9, 0.17, 16.7], "1000 to 1100": [6.1, 0.219, 0.6, 0.14, 11.4], "1100 to 1200": [3.3, 0.242, 0.3, 0.1, 5.3], "1200 to 1300": [0.5, 0.09, 0.0, 0.03, 0.8], "1300 to 1400": [0.1, 0.043, 0.0, 0.02, 0.4]}}, "dielectric_response": {"method": "Perturbation theory in r²SCAN+rVV10 by our DFT code, on a shifted 2×2×2 mesh, with the ions' part from the harmonic modes at Γ. One soft mode can dominate that part in a cell, so these are medians over every cell.", "known_error": "These weren't themselves checked against measurements. In 356 oxide cells both constants were a median 2% above those of a method in VASP, whose static constant erred by about 25% against measured oxides. That one was 1.6 to 1.8 times too high for five of nine films with much La or Zr, and only 0.4 to 0.6 of the four highest measured constants, those of Nb₂O₅, SrTa₂O₆, LaLuO₃ and a bismuth borate.", "electronic_dielectric_constant": 3.33, "static_dielectric_constant": 8.19, "mean_born_charges_e": {"Al": 2.8, "N": -2.28, "O": -1.94, "Si": 3.21}}, "run_times": ["r²SCAN+rVV10 relaxation, perturbation theory with a field and Allen–Feldman sums in our DFT code, 6 runs (98 to 103 atoms): 331 to 443 s each on 16 vCPUs (AMD EPYC)."]}